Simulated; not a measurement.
{"property": "binding of a point defect to a dislocation", "host": "Si", "host_structure": "diamond-cubic", "dislocation": "Frank partial of interstitial type", "burgers_vector": "1/3⟨111⟩, 3.14 Å long", "line": "⟨110⟩", "fault_plane": "{111}", "form": "5/7 ring, with every atom fourfold (rings as seen along the line)", "defect": "C in place of Si", "series": ["Substitutes for Si, and its vacancy, at the Frank partial of interstitial type in Si, by defect", "C in place of Si at the dislocations of Si, by dislocation", "Substitutional C at the Frank partial of interstitial type in diamond-cubic elements, by host"], "definition": "The defect's energy in the perfect crystal less that at its best place found at the core, each over the same cell without it, so that a positive value means attraction. The defect is defined by the atoms added and removed, and may take any shape. The main value has the Fermi level at the middle of each method's own gap, and on each side the charge that HSE06 makes stable there, among those found. The cores' own bands keep their filling.", "cell": "A periodic cell of 624 atoms, 15.4 Å long along the line, has two straight dislocations of opposite sign, joined by a ribbon of extrinsic stacking fault. Each lies 19 Å from the nearest other, and the cell was strained to cancel its mean stress, except along the line. One dislocation takes the defect.", "method": "Plane-wave PAW DFT in our DFT code, at 0 K, with no vibrations or spin–orbit coupling. Every run has a cutoff of 330 eV (the middle of its fade, and below the program's default for many elements) and Gaussian smearing of 0.01 eV. r²SCAN relaxed the structures, at its own lattice. The values in HSE06 and a dielectric-dependent r²SCAN hybrid (8.5% exact exchange, which is 1/ε∞ in r²SCAN) are single points on those. Each supercell's energy follows our DFT code's search for lower electronic states, magnetic ones included. The reference is a perfect supercell of 576 atoms with the same length along the line. Forces are under 0.02 eV/Å, at the k-point (¼, ¼, ¼). Charged cells have Kumagai and Oba's correction, with r²SCAN's static permittivity (a mean of 11.7), and the two cells are aligned by the potential at the atoms farthest from the cores. A charge counts only where our own test finds its carriers bound to the defect, and not spread through the cell or along a core. A carrier that only a hybrid's own relaxation would trap is missed.", "search": "At the core the learned potential PET-MAD made 66 relaxations, from unlike sites and from random leaps. At each charge of the main search another learned potential relaxed 46 starts. DFT relaxed 12 structures: the lowest of those and some sites picked for their strain or bonding, and at other charges its own lowest and some with a bond opened. The perfect crystal was searched likewise, with 3 in DFT.", "known_errors": "This kind of calculation missed its small check against measurements. In Si, r²SCAN binds neutral O 44% and neutral B 90% more strongly than measured, and neutral Au 53% more weakly, though measurements average over sites. A weaker check of sites, mostly against images of nitride alloys, passed with 9 of 10: in eight cases in GaN, AlN and diamond (four from one experiment) r²SCAN puts the solute on the observed side of the core, as its size alone would, and in GaN it picks the dislocation that gathers more Al, but not the one that gathers more Mg. Binding energies in other hosts, and the charge levels, are unchecked. In 15 repeats, a cell with 1.8 times the atoms changed r²SCAN's binding by 0.025 eV (3%) on average, and by up to 0.08 eV (20%) for a charged dopant in GaAs. In 5, a longer line changed it by 0.016 eV (1%) on average. In 29 random cases, two searches from different seeds, one twice as wide and neither with exchanges of atoms, gave main values within 0.05 eV in 25. For a vacancy and an interstitial in SiC they differed by 0.6 and 0.7 eV (19 and 66%). In 6 cases the energy at some charge differed by over 0.1 eV, so the other charges and the levels are less sure. On 67 bindings in 14 semiconductors, r²SCAN in VASP differed by 0.024 eV (2%) on average, and at most by 0.18 eV (43%), for Cu in InP. That leaves out five in which VASP ended in another spin state, and those in which it gave no value. In 58 tests of r²SCAN, PBEsol and RPBE on small cells, these settings gave forces within 0.5% of those at 600 eV with the default cores.", "charge": {"at_the_core": 0, "in_the_perfect_crystal": 0}, "binding_energy_eV": {"r²SCAN": 1.65, "HSE06": 1.69, "dielectric-dependent r²SCAN hybrid": 1.69}, "agreement": "All find attraction. They span 0.04 eV, or 2% of their mean size.", "by_charge": {"+2": {"r²SCAN at the core": "leaves holes in a band", "r²SCAN in the perfect crystal": "leaves holes in a band"}, "0": {"r²SCAN at the core": "4 Si at 1.92–1.96 Å, 0.0 μB", "r²SCAN in the perfect crystal": "4 Si at 2.01–2.02 Å, 0.0 μB", "binding_eV": {"r²SCAN": 1.65, "HSE06": 1.69}}, "−2": {"r²SCAN at the core": "leaves electrons in a band", "r²SCAN in the perfect crystal": "leaves electrons in a band"}}, "charge_levels": {"about": "Transitions between the charges that count, in eV above the perfect crystal's valence edge, so with no shallow, hydrogen-like ones. HSE06 has only the charges that r²SCAN makes stable in or near its gap, at the core or in the crystal. The core's are given only within the window in which the clean core stays neutral, as judged by the clean array's bands and by opening a bond to trap two carriers.", "r²SCAN": {"crystal's_gap": 0.77, "in_the_perfect_crystal": "none found", "window": [0.16, 0.42], "at_the_core": "none found", "binding_eV_with_the_Fermi_level_at_the_window's_ends": [1.65, 1.65]}, "HSE06": {"crystal's_gap": 1.15, "in_the_perfect_crystal": "none found", "window": [0.19, 0.8], "at_the_core": "none found", "binding_eV_with_the_Fermi_level_at_the_window's_ends": [1.69, 1.69]}}, "by_place": {"about": "r²SCAN's binding at each unlike place that it relaxed, with the charge 0 there and in the perfect crystal.", "columns": ["x from the core's middle (Å)", "y", "the clean site's volume (% over the crystal's)", "nearest atoms", "binding (eV)"], "rows": [[3.0, 0.6, -11.9, "4 Si at 1.92–1.96 Å", 1.65], [3.0, -1.5, -11.2, "4 Si at 1.91–1.96 Å", 1.63], [4.0, 1.5, -6.3, "4 Si at 1.93–1.97 Å", 1.34], [8.1, 10.1, 0.0, "4 Si at 1.99–2.02 Å", 0.0, "between the dislocations"], [0.2, -0.4, -2.9, "4 Si at 1.96–2.08 Å", -0.02], [-2.9, 2.5, 10.2, "4 Si at 2.00–2.34 Å", -1.29]]}, "structures_in_r²SCAN": {"about": "Of the main states. Atoms are given in Å from the guest, with z along the line, and at the core y normal to {111}. The crystal's nearest neighbours are 2.36 Å apart. A Löwdin charge depends on its basis, and suits only a comparison of the two places.", "clean_core": {"period_ang": 3.85, "in_7.70_ang_of_line": {"rings_of_3_4_5_or_7_atoms": {"5": 4, "7": 6}, "atoms_without_their_four_usual_neighbours": {}}, "shortest_and_longest_bonds_ang": {"Si–Si": [2.26, 2.54]}, "least_and_greatest_bond_angle_deg": [86, 133]}, "at_the_core": {"ang_from_the_core's_middle": 3.1, "side": "the extra half-plane's (compressed)", "clean_site's_Voronoi_volume_percent_over_the_crystal's": -11.9, "clean_site's_neighbours": {"Si": 4}, "electron's_potential_energy_at_the_clean_site_over_the_far_atoms'_eV": 0.53, "nearest_atoms": "4 Si at 1.92–1.96 Å", "ang_off_its_site": 0.07, "host_atoms_that_moved_over_0.3_bonds": 0, "Lowdin_charge_e": -0.84, "moment_added_to_the_cell_muB": 0.0, "atoms": ["C 0.00 0.00 0.00", "Si 0.06 -1.91 0.04", "Si 0.82 0.71 -1.60", "Si -1.91 0.26 -0.08", "Si 0.82 0.70 1.64", "Si -2.79 -0.96 1.69", "Si -1.10 -2.63 -1.86", "Si -1.13 -2.62 1.92", "Si 3.03 0.07 -1.78", "Si -2.43 2.54 0.21", "Si 0.79 3.04 -1.68", "Si -2.76 -0.97 -2.07", "Si 3.03 0.07 1.97", "Si 2.11 -2.95 0.12", "Si -0.01 0.06 3.72", "Si -0.02 0.06 -3.73", "Si 0.79 3.01 2.07", "Si -0.39 3.73 0.21", "Si 4.13 0.87 0.11"]}, "in_the_perfect_crystal": {"nearest_atoms": "4 Si at 2.01–2.02 Å", "ang_off_its_site": 0.0, "host_atoms_that_moved_over_0.3_bonds": 0, "Lowdin_charge_e": -0.77, "moment_added_to_the_cell_muB": 0.0, "relaxation_volume_from_the_cell's_pressure_ang3": -25.1, "atoms": ["C 0.00 0.00 0.00", "Si 0.00 2.01 0.00", "Si -1.90 -0.67 0.00", "Si 0.95 -0.67 1.65", "Si 0.95 -0.67 -1.65", "Si -1.08 3.05 1.88", "Si -1.08 3.05 -1.88", "Si -3.24 0.00 -1.88", "Si -3.24 0.00 1.88", "Si -2.15 -3.06 0.00", "Si 1.08 -3.06 1.87", "Si 1.08 -3.06 -1.87", "Si 2.17 3.05 0.00", "Si 3.24 0.01 1.87", "Si 3.24 0.01 -1.87", "Si 0.00 0.00 -3.76", "Si 0.00 0.00 3.76"]}}, "run_times": ["r²SCAN relaxation of the host alone in the dipole's cell, with a search for lower electronic states, in our DFT code (624 atoms): 403 s on 32 vCPUs (AMD EPYC).", "a search of a defect's sites and shapes, with the learned potential PET-MAD, 2 runs (576 to 624 atoms): 168 to 280 s each on 16 vCPUs (AMD EPYC, Intel Xeon).", "r²SCAN relaxation of the defect in the dipole's cell, with a search for lower electronic states, in our DFT code, 12 runs (624 atoms): 393 to 1,092 s each on 32 vCPUs (AMD EPYC, Intel Xeon).", "relaxations with a learned potential, and not DFT, 6 runs (576 to 624 atoms): 4 to 12 s each on one shared H100.", "HSE06 single point of the defect in the dipole's cell, with a search for lower electronic states, in our DFT code (624 atoms): 51 s on one H100.", "HSE06 single point of the host alone in the dipole's cell, with a search for lower electronic states, in our DFT code (624 atoms): 51 s on one H200.", "r²SCAN relaxation of carriers that the clean core traps, in the dipole's cell, with a search for lower electronic states, in our DFT code, 2 runs (624 atoms): 420 to 443 s each on 32 vCPUs (AMD EPYC).", "dielectric-dependent r²SCAN hybrid single point of the defect in the dipole's cell, with a search for lower electronic states, in our DFT code (624 atoms): 69 s on one H100.", "dielectric-dependent r²SCAN hybrid single point of the host alone in the dipole's cell, with a search for lower electronic states, in our DFT code (624 atoms): 70 s on one H100.", "r²SCAN relaxation of the host alone in the perfect supercell, with a search for lower electronic states, in our DFT code (576 atoms): 321 s on 32 vCPUs (AMD EPYC).", "r²SCAN relaxation of the defect in the perfect supercell, with a search for lower electronic states, in our DFT code, 3 runs (576 atoms): 323 to 426 s each on 32 vCPUs (AMD EPYC).", "HSE06 single point of the defect in the perfect supercell, with a search for lower electronic states, in our DFT code (576 atoms): 44 s on one H200.", "HSE06 single point of the host alone in the perfect supercell, with a search for lower electronic states, in our DFT code (576 atoms): 47 s on one H100.", "dielectric-dependent r²SCAN hybrid single point of the defect in the perfect supercell, with a search for lower electronic states, in our DFT code (576 atoms): 59 s on one H200.", "dielectric-dependent r²SCAN hybrid single point of the host alone in the perfect supercell, with a search for lower electronic states, in our DFT code (576 atoms): 56 s on one H200."]}